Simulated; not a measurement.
{"title": "Dissociative adsorption, on bare β-Si₃N₄(0001): ZnEt₂ dissociates at its bond to Et", "sort": "dissociative adsorption", "process": "Steps of this sort occur in chemical vapour and atomic layer deposition. These molecules and this surface are one of many combinations that were calculated for comparison, and need not be a working process.", "equation": "ZnEt₂ → ZnEt* + Et*", "notation": "A star marks what is bound to the surface. Et is ethyl.", "surface": "bare β-Si₃N₄(0001)", "molecules": ["ZnEt₂, diethylzinc (DEZ)"], "series": [{"series": "on several surfaces: ZnEt₂ dissociates at its bond to Et", "what_changes": "the surface", "here": "bare β-Si₃N₄(0001)"}, {"series": "on bare β-Si₃N₄(0001): ZnEt₂ loses one Et after another, the first as it arrives from the gas", "what_changes": "the number of ligands already lost", "here": 0}], "method": {"slab": "The slab was cut from the bulk crystal, with five atomic planes. Its lowest layers are held at the bulk's places, and their cut bonds are capped with H. Its top was annealed with the learned potential PET-MAD-S 1.6, and r²SCAN+rVV10 then chose among several forms. The cell has r²SCAN+rVV10's own lattice constants. This is the cleaved face, whose threefold Si and twofold N atoms have states in the gap. The crystal's own narrow channels run straight through the slab, to its held back. For this record DFT relaxed all but the 60 held atoms of the slab's 123 (Si₄₅N₆₀H₁₈), in a periodic cell of 13.16 by 13.16 Å at 120° (1.50 nm²) that is 25 Å high. Any DFT that went into making the slab beforehand, as for its lattice constants, was done in our DFT code, another plane-wave PAW code.", "dft": "Plane-wave PAW DFT in VASP 6.6.1, with a cutoff of 500 eV, the Γ point alone, Gaussian smearing of 0.01 eV and a dipole correction. Each gas is one molecule in a box, at the same cutoff. The PAW datasets are VASP's C_GW_new, H_GW, N_GW_new, Si and Zn_GW, whose projectors are applied in real space on slabs. Structures were converged on r²SCAN+rVV10's own forces, to 0.03 eV/Å unless a doubt says otherwise, by our optimiser, in which a learned potential only chooses the next point. Each energy is then a single point from a fresh start, with its total moment held at a whole number. Where a closed shell on a slab had orbitals that polarise easily, or a narrow gap, a start with opposed moments was tried too, and a triplet if that won, if the gap was narrow or, in r²SCAN+rVV10, if one atom had filled and empty levels close together. A molecule with a small gap was tried at other total moments. Other methods began from r²SCAN+rVV10's moments, and on a slab kept an open shell's total. The lowest state is given, and that search can miss a lower one. The values in HSE06-D3(BJ), rev-vdW-DF2 and RPBE are such single points on r²SCAN+rVV10's structures, and not those methods' own minima or saddles. RPBE has no dispersion term, so can put a state that dispersion binds, as it does a large adsorbed molecule, far too high. Short launches in RPBE start each run, seed its spins, and print the charges of r²SCAN+rVV10's orbitals, which they then hold still. Their energies and forces, of which VASP can warn, aren't used.", "search": "Paths were searched with the potential PET-MAD (PET-MAD-S 1.6, learned from r²SCAN without spin), with D3(BJ) added. From 12 choices of reacting atoms it relaxed 160 poses with the bonds half made, tried to climb from 32 of them to saddles, and drove the bonds from 20 other starts, and found 16 paths, repeats included. The choices were of these sorts: with the molecule's Zn brought to an N atom bonded to two Si, and its C to a Si atom bonded to three N, across the bond between those; with the molecule's Zn brought to an N atom bonded to two Si, and its C to a Si atom bonded to three N; with the molecule's Zn brought to an N atom bonded to three Si, and its C to a Si atom bonded to three N, across the bond between those; with the molecule's Zn brought to an N atom bonded to three Si, and its C to a Si atom bonded to three N. A second learned potential made 128 further searches for saddles and relaxed 200 poses of the adsorbed gas. One of the lowest paths was then tried in DFT. A lower path, or another reaction altogether, may exist. Any barrier between the gas and the path's start wasn't searched for in DFT.", "zero_point_terms": "They are harmonic, from the vibrations of 20 atoms at and around the reacting bonds, with all the others held. Each is for r²SCAN+rVV10's own states, and needn't suit a method whose value is between others. DFT's are from central differences of 0.03 Å, which soften the turning of an X–H, so that a free H₂'s or HF's reads up to about 200i cm⁻¹. "}, "known_errors": ["This sort of step missed our check against measurements. Against 2 measured activation energies of water's and methanol's sticking on Si(001), with zero-point terms added, r²SCAN+rVV10 was off by 0.45 eV on average (123% of their mean size), and too low in each. On the same structures the error was 0.27 eV (74%) in HSE06-D3(BJ), 0.33 eV (92%) in rev-vdW-DF2, 0.15 eV (40%) in RPBE. An apparent activation energy of sticking is only a rough measure of the saddle's energy from the gas. No precursor was checked. These checks, and any counts of repeated searches, are from calculations in our DFT code, another code. On our DFT code's structures for 81 cases, VASP's barriers and energies differed from that code's by a mean 0.016 eV in r²SCAN+rVV10 (1.4% of their mean size), by 0.009 eV or less in HSE06-D3(BJ) and RPBE (under 1%), and by 0.031 eV in rev-vdW-DF2 (3%). In the 38 quickest of 64 cases that were repeated whole, r²SCAN+rVV10's values differed by a median 0.013 eV (1%). But three of those searches ended with another path or site, and had values up to fourfold, or 1.5 eV, apart.", "In 97 random steps of this kind, searched with one potential, a second search with twice the tries found a path more than 0.1 eV lower, or one with no barrier, in 16, where barriers averaged 0.9 eV. Three slower ones hadn't ended, and neither search can find a mechanism that wasn't among its routes.", "In our DFT code, a finer k-mesh moved barriers and reaction energies by under 0.01 eV on average (under 1%), and by 0.17 eV at most.", "Energies are electronic ones, extrapolated to no smearing, with no zero-point, thermal or entropy terms and no spin–orbit coupling. They hold for this slab and coverage, and the slab's size wasn't varied for this case."], "reacting_bonds": {"site_and_mechanism": "with the molecule's Zn brought to an N atom bonded to two Si, and its C to a Si atom bonded to three N, across the bond between those", "bonds_to_form": ["Zn124–N101", "C133–Si89"], "bonds_to_break": ["Zn124–C133"], "bonds_free_to_break_or_stay": ["N101–Si89"]}, "outcome": "No barrier was found along this path. DFT followed it downhill to the reacted state. It starts 0.44 eV below the reactants apart, with the gas's nearest atom 2.9 Å from one of the surface's.", "values": [{"quantity": "barrier from the path's start to its end", "definition": "No saddle was found, in r²SCAN+rVV10. The other methods didn't test that.", "eV": {"r²SCAN+rVV10": 0.0}}, {"quantity": "reaction energy", "definition": "The energy of the path's end less that of the reactants apart. It's negative where the step releases energy. The product is the minimum in which this path ends, and may not be the lowest.", "eV": {"r²SCAN+rVV10": -4.12, "HSE06-D3(BJ)": -4.28, "rev-vdW-DF2": -3.82, "RPBE": -2.57}, "agreement": "The slab's 3 methods with dispersion agree on the sign, and span 0.46 eV, or 11% of r²SCAN+rVV10's value. RPBE, without dispersion, has the same sign as r²SCAN+rVV10.", "zero_point_term_to_add_eV": {"r²SCAN+rVV10": 0.08}}, {"quantity": "reaction energy to the lowest product found", "definition": "The same equation's energy, to the lowest product of a separate search over sites and conformers, which a learned potential proposed and DFT relaxed. No path to that product was calculated. This case's series take this value. Its route or site, before it relaxed: with the molecule's Zn brought to an N atom bonded to two Si, and its C to a Si atom bonded to three N, across the bond between those. In it Si89 is bonded to N101, N83, N95 and C126; N101 is bonded to Si65, Si89 and Zn124; Zn124 is bonded to N101 and C133; C126 is bonded to H130, H131, C125 and Si89. It's the lower of the two in r²SCAN+rVV10, but in RPBE the product of the plain reaction energy lies lower.", "eV": {"r²SCAN+rVV10": -4.24, "HSE06-D3(BJ)": -4.37, "rev-vdW-DF2": -3.89, "RPBE": -2.36}, "agreement": "The slab's 3 methods with dispersion agree on the sign, and span 0.48 eV, or 11% of r²SCAN+rVV10's value. RPBE, without dispersion, has the same sign as r²SCAN+rVV10."}], "notes": ["HSE06-D3(BJ)'s exact exchange is on VASP's coarser grid (PRECFOCK = Fast). "], "states": {"about": "All of these are r²SCAN+rVV10's, unless a key names another method. An atom's number is its place in the cell, and a bonded neighbour is any atom within about 1.3 times the sum of the covalent radii, which at a saddle can be a mere contact. Energies count from the surface before the step, with any arriving gas far away. A slab's gap and edges are those of the whole thin slab at its k-points, surface states and underside included, so they aren't the material's own. Where a molecule has no bound empty level, its LUMO is a state of its box. The dipole is the whole cell's, and is positive where its positive end is on top. Bader's charges are from VASP's smooth valence density, in basins that critic2 found, and in tests lay up to 0.23 e from those of our DFT code (about 6% of Si's, and 10% of H's). ", "in_order": [{"state": "the surface before the step", "is": "a minimum", "lengths_Å": {"N101–Si89": 1.6}, "bonded_neighbours_Å": {"Si89": "N101 1.60, N83 1.70, N95 1.74", "N101": "Si89 1.60, Si65 1.68"}, "bader_charges_e": {"Si89": 2.91, "N101": -2.15}, "gap_eV": {"r²SCAN+rVV10": 2.87, "HSE06-D3(BJ)": 3.77}, "band_edges_from_the_vacuum_eV": {"r²SCAN+rVV10": {"highest_filled": -6.21, "lowest_empty": -3.33}, "HSE06-D3(BJ)": {"highest_filled": -6.76, "lowest_empty": -2.99}}, "dipole_e_Å": -1.16}, {"state": "the arriving gas", "is": "a molecule of ZnC₄H₁₀", "lengths_Å": {"Zn124–C133": 1.93}, "bonded_neighbours_Å": {"Zn124": "C126 1.93, C133 1.93", "C133": "H138 1.10, H137 1.10, C132 1.53, Zn124 1.93"}, "bader_charges_e": {"Zn124": 0.74, "C133": -0.28}, "homo_lumo_gap_eV": {"r²SCAN+rVV10": 5.14, "HSE06-D3(BJ)": 5.56}}, {"state": "the path's start", "is": "no minimum, but the point from which DFT's free relaxation began, as the potential's search placed it", "energy_eV": -0.44, "lengths_Å": {"Zn124–N101": 3.59, "C133–Si89": 3.52, "Zn124–C133": 1.94, "N101–Si89": 1.6}}, {"state": "the path's end", "is": "a minimum", "energy_eV": -4.12, "lengths_Å": {"Zn124–N101": 1.88, "C133–Si89": 1.86, "Zn124–C133": 3.75, "N101–Si89": 1.71}, "bonded_neighbours_Å": {"Si89": "N101 1.71, N83 1.77, N95 1.83, C133 1.86", "N101": "Si65 1.69, Si89 1.71, Zn124 1.88", "Zn124": "N101 1.88, C126 1.91", "C133": "H138 1.09, H137 1.10, C132 1.53, Si89 1.86"}, "bader_charges_e": {"Si89": 2.98, "N101": -2.09, "Zn124": 0.87, "C133": -0.66, "sum over the atoms from the gas": -0.06}, "gap_eV": {"r²SCAN+rVV10": 2.58, "HSE06-D3(BJ)": 3.48}, "dipole_e_Å": -0.91}]}, "structures": {"about": "Positions in Å of the reacting groups and the atoms that hold them, with the vacuum along +z. The slab is periodic in its plane, so two bonded atoms may be printed a cell apart. The minima and saddles are r²SCAN+rVV10's.", "the path's start": "Si65 5.08 9.18 11.64; N83 4.32 12.42 11.56; Si89 3.87 11.38 12.82; N95 2.19 11.40 13.25; N101 4.64 9.99 13.05; Zn124 4.17 10.60 16.55; C125 5.21 7.87 16.27; C126 4.34 8.77 17.15; H127 5.31 6.86 16.69; H128 4.81 7.77 15.26; H129 6.23 8.27 16.17; H130 4.74 8.81 18.17; H131 3.34 8.35 17.25; C132 4.08 13.34 17.44; C133 3.96 12.49 16.16; H134 5.05 13.22 17.92; H135 3.94 14.41 17.23; H136 3.32 13.06 18.18; H137 2.98 12.67 15.70; H138 4.70 12.83 15.43", "the path's end": "Si65 5.06 9.18 11.58; N83 4.40 12.37 11.62; Si89 4.00 11.54 13.14; N95 2.19 11.38 13.23; N101 4.60 9.95 13.01; Zn124 4.49 8.61 14.33; C125 5.85 7.29 16.51; C126 4.50 7.41 15.82; H127 5.82 6.55 17.32; H128 6.63 6.96 15.81; H129 6.18 8.23 16.95; H130 3.72 7.71 16.53; H131 4.18 6.45 15.40; C132 5.69 11.71 15.44; C133 4.47 12.34 14.75; H134 6.57 11.70 14.78; H135 5.96 12.27 16.34; H136 5.50 10.68 15.74; H137 3.59 12.24 15.40; H138 4.62 13.41 14.60"}, "run_times": ["search for the step's paths with the learned potential PET-MAD and D3(BJ) (138 atoms): 5,944 s on 16 vCPUs (AMD EPYC).", "first guesses at the step's saddles with the learned potential PET-MAD and D3(BJ) (138 atoms): 657 s on 16 vCPUs (AMD EPYC).", "searches for saddles and their ends with a learned potential, and not DFT, 2 runs (138 atoms): 52 to 100 s each on one shared H100.", "relaxations with a learned potential, and not DFT, 2 runs (138 atoms): 50 to 55 s each on one shared H100.", "checks of the proposed structures with the learned potential PET-MAD and D3(BJ), 2 runs (138 atoms): 40 to 140 s each on 8 vCPUs (AMD EPYC).", "r²SCAN+rVV10 relaxation in VASP, with the learned potential PET-MAD choosing the steps, 5 runs (123 to 138 atoms): 289 to 957 s each on 32 vCPUs (AMD EPYC, Intel Xeon).", "r²SCAN+rVV10 single point in VASP, after a rough start in RPBE, 7 runs (123 to 138 atoms): 374 to 521 s each on 32 vCPUs (AMD EPYC, Intel Xeon).", "r²SCAN+rVV10 relaxation of a molecule in VASP, with the learned potential PET-MAD choosing the steps, 3 runs (15 atoms): 373 to 7,446 s each on 8 vCPUs (AMD EPYC).", "r²SCAN+rVV10 single point of a molecule in VASP, after a rough start in RPBE (15 atoms): 295 s on 8 vCPUs (AMD EPYC).", "r²SCAN+rVV10 search for saddles and their ends in VASP, with the learned potential PET-MAD choosing the steps (138 atoms): 2,367 s on 32 vCPUs (Intel Xeon).", "search for the lowest product with the learned potential PET-MAD and D3(BJ) (138 atoms): 761 s on 16 vCPUs (AMD EPYC).", "rev-vdW-DF2 single point in VASP, after a rough start in RPBE, 3 runs (123 to 138 atoms): 335 to 569 s each on 16 vCPUs (AMD EPYC, Intel Xeon).", "RPBE single point in VASP, after a rough start in RPBE, 3 runs (123 to 138 atoms): 234 to 467 s each on 16 vCPUs (AMD EPYC).", "HSE06-D3(BJ) single point in VASP, after a rough start in RPBE, 3 runs (123 to 138 atoms): 556 to 894 s each on 32 vCPUs (AMD EPYC, Intel Xeon).", "rev-vdW-DF2 single point of a molecule in VASP, after a rough start in RPBE (15 atoms): 184 s on 8 vCPUs (AMD EPYC).", "RPBE single point of a molecule in VASP, after a rough start in RPBE (15 atoms): 129 s on 8 vCPUs (AMD EPYC).", "HSE06-D3(BJ) single point of a molecule in VASP, after a rough start in RPBE (15 atoms): 168 s on 8 vCPUs (AMD EPYC).", "r²SCAN+rVV10 force constants by finite differences in VASP, 2 runs (123 to 138 atoms): 4,245 to 12,234 s each on 32 vCPUs (AMD EPYC).", "r²SCAN+rVV10 force constants by finite differences in VASP (15 atoms): 8,311 s on 8 vCPUs (AMD EPYC)."]}